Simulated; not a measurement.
{"material": "amorphous Sn₄₇Zr₂₄Al₁₇In₁₂ oxide", "family": "amorphous oxide semiconductors", "design": {"base": "Sn", "second": "In", "second_percent": 12, "third": "Al", "third_percent": 17, "fourth": "Zr", "fourth_percent": 24}, "nominal_atomic_percent": {"Al": 5.95, "In": 4.2, "O": 64.97, "Sn": 16.46, "Zr": 8.41}, "method": "One cell of this glass, which learned potentials quenched from the melt and DFT then relaxed. One cell's values scatter about the glass's. Springs kept the hot anions from pairing. So fast a quench leaves more disorder than a real glass has, and the composition may really crystallise or unmix. VASP then calculated the cells in r²SCAN+rVV10 at one k-point, without spin. A cell counts as relaxed if no force is over 0.15 eV/Å. A learned potential proposes how the ions follow a strain or a field, and directions in which it slides are pinned. That can leave one cell's modulus a fifth too high. The moduli are Voigt's averages, an upper bound. Neighbours are counted within 1.32 times the cation's usual distance to its three nearest anions, and their means are over the cations. The mean bond length averages each kind of bond's median. The formation energy is from the elements' crystals and molecules, whose runs had their own cutoff and k-meshes, with no correction. The electrons' responses are plain r²SCAN's. The spectrum is of independent electrons on a finer mesh, with the empty bands raised by HSE06's shift. Tauc's line is fitted where α is 30,000 to 200,000 per cm, and no gap is given where it ends well below the cells' lowest transitions. The index is at 633 nm, from ε∞ in a finite field, with that spectrum's dispersion.", "check_against_measurements": {"summary": "Against measurements on dense films and bulk glasses of oxides and oxynitrides, this method's mean error, and its root-mean-square error in a change, were: density 1% low and 5% (45 cases); Young's modulus 18% low and 21% (29 cases); index 1% high and 3% (34 cases); dielectric constant κ 3% low and 37% (76 cases); Tauc gap 13% low and 23% (31 cases, and 1 with no value). Over amorphous materials of all sorts, they were 1% high and 2% for 50 bond lengths, and 1% high and 13% for 53 coordination numbers. No formation energy or thermal conductivity was compared.", "properties": {"density": {"bar": "met", "least_change_taken_as_resolved": "12%"}, "Young's modulus": {"bar": "missed, with an error in a change of 21% (23% among films), against a bar of 11% and 64% for predicting no change", "least_change_taken_as_resolved": "26%"}, "refractive index": {"bar": "missed, with an error in a change of 4.1% among films, against a bar of 3.5% and 19% for predicting no change", "least_change_taken_as_resolved": "7%"}, "dielectric constant κ": {"bar": "missed, with an error in a change of 37% (45% among films), against a bar of 15% and 90% for predicting no change", "least_change_taken_as_resolved": "57%"}, "mean bond length": {"bar": "missed, with an error in a change of 2.7% among films, against a bar of 2% and 22% for predicting no change", "least_change_taken_as_resolved": "4%"}, "mean coordination number": {"bar": "missed, with an error in a change of 13% (15% among films), against a bar of 10% and 69% for predicting no change", "least_change_taken_as_resolved": "17%"}}}, "atoms_in_the_cell": {"Al": 6, "In": 4, "O": 67, "Sn": 17, "Zr": 9}, "density_g_per_cm3": 5.795, "youngs_modulus_gpa": 116.943, "mean_coordination": 5.722, "mean_bond_length_angstrom": 2.059, "formation_energy_ev_per_atom": -2.457, "static_dielectric_constant": 14.338, "refractive_index": 2.019, "tauc_gap_ev": 3.585, "bulk_modulus_gpa": 119.031, "shear_modulus_gpa": 43.758, "electronic_dielectric_constant": 3.94, "hse06_gap_between_levels_at_gamma_ev": 3.477, "failures": [], "structure_from_the_learned_potential": {"cubic_cell_side_angstrom": 10.919, "positions_angstrom": {"Al": [[8.751, 6.243, 4.542], [10.182, 3.813, 9.85], [2.697, 9.154, 9.963], [7.966, 2.069, 9.47], [7.675, 9.135, 6.197], [2.43, 7.0, 1.215]], "In": [[5.49, 5.65, 5.695], [7.427, 8.823, 3.312], [2.393, 4.385, 9.829], [8.989, 3.718, 6.306]], "O": [[2.833, 1.519, 2.805], [3.58, 10.506, 4.231], [4.773, 1.359, 10.368], [10.831, 1.653, 2.594], [1.753, 6.743, 2.797], [3.039, 9.107, 6.529], [4.464, 4.656, 10.032], [4.535, 10.192, 1.591], [4.171, 6.685, 1.104], [7.968, 7.802, 5.123], [8.422, 4.532, 1.583], [5.077, 7.585, 6.388], [6.707, 6.958, 1.213], [10.6, 6.917, 4.64], [1.721, 6.184, 10.755], [6.139, 9.211, 10.419], [6.917, 4.992, 7.071], [1.542, 6.728, 8.224], [4.057, 5.521, 4.091], [7.357, 0.486, 10.088], [8.981, 4.191, 8.416], [0.131, 3.632, 0.636], [6.724, 3.283, 9.969], [6.505, 6.176, 9.35], [0.551, 1.195, 8.221], [10.872, 9.968, 6.259], [1.049, 3.97, 3.052], [10.582, 7.414, 1.063], [5.548, 4.306, 2.04], [8.695, 7.758, 10.198], [5.097, 0.082, 6.945], [8.099, 1.765, 7.727], [8.276, 10.802, 6.133], [3.829, 7.884, 9.332], [9.602, 10.37, 8.775], [5.39, 8.039, 3.54], [8.788, 7.091, 2.859], [9.545, 9.642, 3.292], [2.469, 8.752, 0.801], [5.455, 1.994, 4.526], [9.132, 5.835, 6.35], [6.471, 9.94, 5.027], [0.695, 3.98, 8.777], [2.109, 6.85, 5.697], [9.226, 4.473, 4.161], [10.459, 2.237, 6.121], [1.615, 0.617, 0.674], [8.423, 2.109, 2.617], [7.578, 2.683, 5.219], [9.851, 10.5, 0.431], [7.533, 8.535, 7.828], [6.806, 5.4, 4.07], [2.774, 3.44, 5.324], [10.078, 7.32, 8.079], [2.892, 2.664, 8.391], [9.671, 5.574, 10.21], [5.973, 1.912, 1.708], [0.926, 9.132, 9.707], [2.182, 1.038, 5.974], [1.336, 9.506, 3.456], [4.155, 5.311, 7.381], [9.611, 2.126, 10.06], [3.016, 3.376, 0.674], [7.427, 10.376, 1.92], [2.936, 10.65, 9.171], [5.433, 2.522, 7.558], [0.745, 4.645, 6.057]], "Sn": [[9.842, 0.593, 7.12], [4.704, 9.165, 5.218], [1.531, 2.485, 1.614], [4.136, 1.107, 8.458], [6.634, 1.27, 6.278], [5.426, 7.333, 10.538], [3.313, 7.191, 7.392], [0.234, 6.499, 6.589], [5.066, 3.175, 0.426], [7.987, 9.518, 9.529], [3.534, 1.734, 4.638], [5.397, 6.202, 2.683], [9.96, 3.602, 2.511], [5.673, 4.33, 8.48], [9.304, 0.336, 2.147], [8.682, 6.412, 0.934], [5.999, 0.144, 0.655]], "Zr": [[0.263, 0.222, 9.984], [1.358, 2.865, 7.004], [2.045, 5.213, 4.363], [0.158, 7.263, 9.9], [1.65, 10.068, 5.449], [2.725, 10.408, 2.121], [10.852, 8.015, 2.981], [6.869, 3.166, 3.29], [8.369, 6.177, 8.367]]}}, "structure_relaxed_by_dft": {"cubic_cell_side_angstrom": 10.91, "positions_angstrom": {"Al": [[8.739, 6.235, 4.54], [10.175, 3.81, 9.84], [2.687, 9.157, 9.963], [7.962, 2.075, 9.455], [7.662, 9.126, 6.194], [2.425, 6.997, 1.223]], "In": [[5.496, 5.637, 5.689], [7.42, 8.818, 3.303], [2.403, 4.406, 9.802], [8.981, 3.713, 6.313]], "O": [[2.824, 1.52, 2.801], [3.58, 10.493, 4.223], [4.769, 1.362, 10.352], [10.82, 1.641, 2.581], [1.755, 6.733, 2.808], [3.057, 9.103, 6.552], [4.471, 4.675, 10.032], [4.519, 10.168, 1.568], [4.164, 6.69, 1.113], [7.949, 7.789, 5.125], [8.421, 4.528, 1.581], [5.088, 7.571, 6.38], [6.708, 6.929, 1.204], [10.58, 6.927, 4.644], [1.724, 6.178, 10.754], [6.14, 9.197, 10.419], [6.923, 4.991, 7.065], [1.547, 6.715, 8.228], [4.059, 5.518, 4.097], [7.342, 0.494, 10.074], [8.967, 4.175, 8.423], [0.117, 3.63, 0.638], [6.719, 3.282, 9.966], [6.499, 6.181, 9.329], [0.555, 1.187, 8.197], [10.854, 9.928, 6.25], [1.045, 3.964, 3.055], [10.584, 7.409, 1.068], [5.531, 4.3, 2.039], [8.697, 7.756, 10.198], [5.101, 0.083, 6.933], [8.096, 1.766, 7.713], [8.265, 10.793, 6.113], [3.818, 7.886, 9.333], [9.595, 10.369, 8.756], [5.382, 8.031, 3.532], [8.786, 7.086, 2.859], [9.543, 9.641, 3.289], [2.439, 8.741, 0.805], [5.45, 1.981, 4.524], [9.132, 5.834, 6.356], [6.465, 9.931, 5.014], [0.695, 3.976, 8.767], [2.106, 6.872, 5.689], [9.246, 4.477, 4.168], [10.455, 2.233, 6.097], [1.6, 0.613, 0.672], [8.41, 2.1, 2.601], [7.576, 2.69, 5.205], [9.796, 10.463, 0.407], [7.531, 8.544, 7.834], [6.814, 5.39, 4.057], [2.778, 3.423, 5.316], [10.073, 7.327, 8.079], [2.893, 2.668, 8.381], [9.658, 5.573, 10.198], [5.955, 1.906, 1.714], [0.916, 9.137, 9.701], [2.185, 1.022, 5.982], [1.345, 9.489, 3.466], [4.152, 5.307, 7.38], [9.613, 2.112, 10.05], [3.007, 3.361, 0.652], [7.41, 10.375, 1.922], [2.933, 10.648, 9.171], [5.435, 2.527, 7.548], [0.765, 4.655, 6.057]], "Sn": [[9.836, 0.582, 7.093], [4.704, 9.149, 5.212], [1.525, 2.49, 1.608], [4.132, 1.107, 8.442], [6.633, 1.284, 6.271], [5.419, 7.325, 10.532], [3.318, 7.186, 7.39], [0.235, 6.509, 6.584], [5.054, 3.172, 0.423], [7.996, 9.519, 9.547], [3.53, 1.715, 4.634], [5.394, 6.195, 2.68], [9.947, 3.591, 2.518], [5.676, 4.329, 8.476], [9.29, 0.329, 2.131], [8.685, 6.407, 0.938], [5.984, 0.143, 0.652]], "Zr": [[0.247, 0.242, 9.973], [1.358, 2.859, 6.991], [2.046, 5.206, 4.361], [0.165, 7.262, 9.897], [1.654, 10.036, 5.463], [2.711, 10.4, 2.122], [10.85, 8.01, 2.986], [6.853, 3.154, 3.28], [8.364, 6.182, 8.368]]}}, "run_times": ["melt and quench on the learned potential PET-MAD-S 1.6 (with VASP's single points, to correct its pressure), 6 runs (97 to 103 atoms): 3,442 to 7,509 s each on 16 vCPUs (AMD EPYC).", "r²SCAN+rVV10 relaxation in VASP, 6 runs (97 to 103 atoms): 413 to 1,153 s each on 16 vCPUs (AMD EPYC, Intel Xeon).", "r²SCAN response to a field in VASP, 4 runs (97 to 103 atoms): 1,999 to 2,816 s each on 16 vCPUs (AMD EPYC).", "r²SCAN+rVV10 force constants in VASP, 4 runs (97 to 103 atoms): 712 to 1,383 s each on 16 vCPUs (AMD EPYC).", "r²SCAN+rVV10 elastic constants in VASP, 6 runs (97 to 103 atoms): 1,151 to 2,461 s each on 16 vCPUs (AMD EPYC).", "HSE06 levels in VASP, 4 runs (97 to 103 atoms): 211 to 371 s each on 16 vCPUs (AMD EPYC).", "r²SCAN optical spectrum in VASP, 4 runs (97 to 103 atoms): 1,381 to 2,105 s each on 16 vCPUs (AMD EPYC, Intel Xeon)."]}